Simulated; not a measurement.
{"formula": "Zr5FeZn2", "space_group": "Pbam", "property": "altermagnetism and spin splitting", "method": {"name": "r²SCAN", "program": "dft", "known_error": "Its classing of a given order agreed with a second analysis for all 137 antiferromagnets in our tests, so it is as sure as the calculated order and structure."}, "notes": ["The remaining notes are on the crystal's structure and ground state.", "r²SCAN puts the magnetic metals Cr, Fe and Co too low in energy beside many of their compounds, so one that has been made can seem unstable, most of all where that element is among its competing phases."], "caution": "The crystal's structure or ground state is in some doubt; see the notes after the results.", "values": {"is_altermagnet": false, "largest_spin_moment_within_a_sphere_μB": 0.62, "best_other_order_less_best_altermagnet_meV_per_magnetic_atom": -7.3}, "structure": {"cell": {"a": 6.862, "b": 10.806, "c": 4.217}, "sites": [["Zr", "2a", 0, 0, 0], ["Zr", "4g", 0.1464, 0.2895, 0], ["Zr", "4h", 0.1867, 0.5688, 0.5], ["Fe", "2c", 0, 0.5, 0], ["Zn", "4h", 0.0749, 0.8302, 0.5]], "relaxed_in": "r²SCAN", "starting_structure": "a calculated one from the Alexandria database"}, "ground_state": {"method": "r²SCAN", "program": "dft", "energy_above_hull_meV_per_atom": 84, "magnetic_order": "antiferromagnetic"}, "notes_on_the_results": {"notes": ["In the calculated order, spins are opposed in all of the Fe–Zr1 pairs at 3.43 Å and in all of the Fe–Fe pairs at 4.22 Å. An element's sites are numbered as they come in the structure. The real crystal's pattern can be another.", "It isn't an altermagnet, since a translation takes one spin's atoms to the other's, which makes the two spins' bands the same at every k-point. Of the orders that were searched, the best altermagnet lies 7.3 meV per magnetic atom higher. That compares the best order of each sort on the structure and k-points of the search's rougher runs, and so leaves out what each gains by relaxing.", "The remaining notes are on the crystal's structure and ground state.", "DFT often gives a metal weak moments that the real one lacks, so this one's may not be real."]}}